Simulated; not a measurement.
{"title": "Diffusion of Hf through TiB₂, by Ti vacancies", "series": ["Guests in TiB₂, on the Ti site", "Hf in conducting borides, oxides and phosphides, on a metal's site"], "method": "Plane-wave PAW DFT in our DFT code, in a neutral periodic cell of the ideal crystal, of fixed size, at 0 K, with no zero-point energy or spin–orbit coupling. The learned potential PET-OMat-S 1.0 proposed starting structures, and gives none of the values. r²SCAN relaxed them with quicker settings: a 2×2×2 k-mesh, a smearing of 0.2 eV, coarser grids, larger cores for a host's late metals, and plane waves that fade out around 390 eV. r²SCAN's energies are single points at those structures, on a 6×6×5 mesh (interpolated from a coarser one) with that cutoff at 390 eV and a search for lower electronic and magnetic states, and are extrapolated from a smearing of 0.1 eV to none. PBEsol, RPBE and optB86b-vdW gave single points on the coarse mesh, with spin only where r²SCAN has moments and with those structures stretched to each one's own lattice, and take r²SCAN's correction for the mesh.", "search": "The potential found 7 forms and tried 29 paths between them. r²SCAN then made 8 relaxations, screened the saddles that could matter by single points, and made 3 climbing-image elastic bands, from bent starts. No saddle's vibrations were calculated. The search allows one vacancy, within 5.5 Å of the guest, and at most one host atom on a wrong site, so it leaves out clusters of vacancies. This is diffusion through the perfect lattice, while in a real film grain boundaries are often much faster.", "definitions": "The migration barrier is the highest saddle of the lowest path found on which the guest can travel without end, over the defect's lowest form. The pair has to travel as a whole, so the vacancy must also get round the guest, or leave it and come back. A binding energy is positive where the two attract. The activation energies are the highest saddle over the lone guest on its site, with and without the cost of making the vacancy, and hold at low temperature while few guests are paired. But where a vacancy costs less than the binding energy, most guests on these sites are paired in equilibrium, so the one with equilibrium vacancies counts from the pair, and equals the migration barrier. Clusters aren't allowed for. A guest that prefers another sort of site has to pay that difference too. A removed host atom goes to a reservoir at either of two limits. Each is where the host meets that pure element (hexagonal close-packed Ti; α-rhombohedral B) or, if that comes first, where the other element's vacancies cost nothing. Each method has its own limits, which are named as in r²SCAN. These are outer bounds, which ignore antisites, the host's other compounds and any that the guest would form. A relaxation volume is by how much the defect would swell the crystal at a fixed shape (which the bulk modulus also assumes), and directions are on the conventional cell's three axes.", "known_errors": "Against measurements, the main method's activation energies with equilibrium vacancies, taken at a pure element's chemical potential or midway between the two and not at these records' narrower limits, were 51% off on average (2.25 eV, and at worst 101% too high, for Mo in MoSi₂) for 10 cases in TiC, ZrC, NbC, NiAl, MoSi₂, TiSi₂, CoSi₂ and TiN, and 9 were too high. That misses our mark for the values. The other functionals erred alike. The cell's size and the search's limits explain a part. The rest, which wasn't tested, is probably that real samples are off stoichiometry, and diffuse by clusters of defects or along boundaries. So diffusion in a real film may be many decades faster. The barrier wasn't checked apart from the other terms. In tests, a final mesh 1.6 times as dense moved 9 barriers by 0.01 eV on average (0.4% of their size, and 0.03 eV at most), and 21 vacancies' formation energies by 0.03 eV on average (1.4% of their size, and 0.13 eV at most). Cells of twice the size moved 14 barriers by 0.09 eV on average (3.0% of their size, and 0.39 eV at most), and 12 vacancies' formation energies by 0.07 eV on average (2.3% of their size, and 0.29 eV at most). VASP in our DFT code's place moved 7 barriers by 0.01 eV on average (0.3% of their size, and 0.02 eV at most), and 4 vacancies' formation energies by 0.01 eV on average (0.3% of their size, and 0.02 eV at most). The search can miss a lower path or form. Of 53 routes that a test searched again, twice as hard and with other potentials, 4 ended with a saddle or a resting form over 0.1 eV lower, and 2 with one that much higher, by up to 23% of the barrier. Binding energies are less sure in proportion. The denser mesh moved 7 of them by 0.03 eV on average (9% of their size, and 0.06 eV at most), and the larger cells moved 10 by 0.04 eV (10%, and 0.14 eV at most).", "host": {"name": "TiB₂", "structure": "AlB₂ type", "space_group": "P6/mmm (191)", "r²SCAN lattice constants, Å": [3.025, 3.025, 3.222], "r²SCAN bulk modulus, GPa": 263, "supercell": "192 sites, at least 12.1 Å from their images", "formation energy, eV per atom": {"r²SCAN": -1.12, "PBEsol": -1.13, "RPBE": -1.04, "optB86b-vdW": -1.1}, "r²SCAN mean Bader charges, e": {"Ti": 1.54, "B": -0.77}, "r²SCAN chemical potentials, in eV from the pure elements'": {"Ti-rich": {"Ti": 0.0, "B": -1.68}, "B-rich": {"Ti": -3.36, "B": 0.0}}}, "values": {"migration barrier, eV": {"r²SCAN": 6.65, "PBEsol": 6.72, "RPBE": 6.34, "optB86b-vdW": 6.49}, "vacancy's formation energy, eV": {"against pure Ti": {"r²SCAN": 5.19, "PBEsol": 5.6, "RPBE": 4.92, "optB86b-vdW": 5.27}, "Ti-rich": {"r²SCAN": 5.19, "PBEsol": 5.6, "RPBE": 4.92, "optB86b-vdW": 5.27}, "B-rich": {"r²SCAN": 1.82, "PBEsol": 2.21, "RPBE": 1.81, "optB86b-vdW": 1.98}}, "activation energy with equilibrium vacancies, eV": {"Ti-rich": {"r²SCAN": 11.8, "PBEsol": 12.28, "RPBE": 11.22, "optB86b-vdW": 11.72}, "B-rich": {"r²SCAN": 8.43, "PBEsol": 8.89, "RPBE": 8.11, "optB86b-vdW": 8.43}}, "binding energy of the lowest pair, eV": {"r²SCAN": 0.04, "PBEsol": 0.04, "RPBE": 0.04, "optB86b-vdW": 0.04}, "activation energy at a fixed concentration of vacancies, eV": {"r²SCAN": 6.61, "PBEsol": 6.68, "RPBE": 6.3, "optB86b-vdW": 6.45}, "r²SCAN binding energy of a pair 5.24 Å apart, eV": 0.03, "the path's highest hop that moves the guest": {"in which": "the guest moves 2.97 Å", "its top over the lowest pair, eV": {"r²SCAN": 6.65, "PBEsol": 6.72, "RPBE": 6.34, "optB86b-vdW": 6.49}}, "directions": "That barrier is for travel within the (0 0 1) plane or any equivalent. A vacancy that goes further than 5.5 Å from the guest wasn't tried, and might open more directions at that barrier.", "migration barrier in all three dimensions (an upper bound), eV": {"r²SCAN": 10.93, "PBEsol": 10.93, "RPBE": 10.42, "optB86b-vdW": 10.72}, "agreement": "r²SCAN, PBEsol, RPBE and optB86b-vdW put the migration barrier from 6.34 to 6.72 eV, a spread of 6% of r²SCAN's value."}, "rates": {"about": "Each is log₁₀ of a rate in s⁻¹, as ν exp(−E/kT) with that functional's energy. ν is 4.5 THz, the frequency in a sine-shaped well of the limiting hop's r²SCAN height, length and mass. That leaves out the entropy and the number of equivalent hops, which can add two or more decades, and an error of 0.1 eV is 0.75 decades at 400 °C.", "one pair's passages over the highest saddle": {"100 °C": {"r²SCAN": -77.1, "PBEsol": -78.1, "RPBE": -72.9, "optB86b-vdW": -75.0}, "400 °C": {"r²SCAN": -37.1, "PBEsol": -37.6, "RPBE": -34.8, "optB86b-vdW": -35.9}, "800 °C": {"r²SCAN": -18.6, "PBEsol": -18.9, "RPBE": -17.1, "optB86b-vdW": -17.8}}}, "the lowest form, in r²SCAN": {"form": "The guest is on a site of Ti, 0.01 Å from its centre. Empty site: Ti (3.2 Å from the guest).", "guest's nearest atoms' distances, Å": {"B": [2.41, 2.41, 2.41, 2.41, 2.41, 2.41, 2.41, 2.41, 2.41, 2.42, 2.42, 2.42], "Ti": [3.03, 3.03, 3.03, 3.03, 3.03, 3.03]}, "guest's Bader charge, e": 1.73, "guest's Bader volume, Å³": 10.7, "guest's moment, μB": 0.0, "relaxation volume, Å³": 2.6, "atoms around the guest (x y z from it, Å)": "B 1.51 -0.87 1.65; B -1.51 0.87 1.65; B 0.00 -1.75 1.66; B 1.51 0.87 1.66; B 0.00 1.75 1.66; B -1.51 -0.87 1.66; B 1.53 0.88 -1.65; B 0.00 1.76 -1.65; B 1.53 -0.88 -1.65; B 0.00 -1.76 -1.65; B -1.53 0.88 -1.65; B -1.53 -0.88 -1.65; Ti 1.51 2.62 -0.01; Ti 3.03 0.00 -0.01; Ti 1.51 -2.62 -0.01; Ti -1.52 2.62 -0.01; Ti -3.03 0.00 -0.01; Ti -1.52 -2.62 -0.01; Ti 0.00 0.00 -3.25"}, "the highest saddle, in r²SCAN": {"on a hop in which": "the guest moves 2.97 Å", "guest's nearest atoms' distances, Å": {"B": [2.17, 2.17, 2.17, 2.17, 2.79, 2.79, 2.79, 2.79, 2.8, 2.8, 2.8, 2.8], "Ti": [2.71, 2.72]}, "guest's Bader charge, e": 1.7, "guest's Bader volume, Å³": 12.5, "guest's moment, μB": 0.0, "relaxation volume, Å³": 7.7, "atoms around the guest (x y z from it, Å)": "B 0.00 -0.93 -1.96; B 0.00 -0.94 1.96; B 0.00 0.94 -1.96; B 0.00 0.94 1.96; Ti 0.00 -2.71 0.00; Ti 0.00 2.72 0.00; B 1.49 -1.72 1.62; B 1.49 -1.72 -1.62; B -1.49 -1.72 1.62; B -1.49 -1.72 -1.62; B -1.49 1.73 1.62; B 1.49 1.73 1.62; B -1.49 1.73 -1.62; B 1.49 1.73 -1.62"}, "path": {"about": "Energies here are r²SCAN's with the quicker settings, over form A, which is the lowest with the final ones. These hops can be repeated without end, and each round advances the guest by 1.51 Å along [1 1 0] on average.", "forms": {"A": {"energy, eV": 0.0, "form": "The guest is on a site of Ti, 0.01 Å from its centre. Empty site: Ti (3.2 Å from the guest)."}, "B": {"energy, eV": 0.01, "form": "The guest is on a site of Ti, 0.03 Å from its centre. Empty site: Ti (3.0 Å from the guest)."}}, "hops": [{"from": "B", "to": "B", "in which": "the guest moves 2.97 Å", "top, eV": 6.6}, {"from": "B", "to": "B", "in which": "an atom of Ti moves 3.0 Å", "top, eV": 6.1}]}, "run_times": ["r²SCAN relaxation of the perfect supercell, in our DFT code (192 atoms): 76 s on 16 vCPUs (AMD EPYC).", "r²SCAN single points at the full cutoff, on the fine mesh with a search for lower electronic states, and on the coarse mesh, in our DFT code, 2 runs (191 to 192 atoms): 804 to 831 s each on 16 vCPUs (AMD EPYC, Intel Xeon).", "single points in PBEsol, RPBE, optB86b-vdW, in our DFT code, 2 runs (191 to 192 atoms): 163 to 170 s each on 8 vCPUs (AMD EPYC).", "relaxations of a reference crystal or molecule in each functional, in our DFT code, 8 runs (2 to 36 atoms): 6 to 49 s each on 8 vCPUs (AMD EPYC).", "a search for forms and paths with the learned potential PET-OMat-S 1.0, which only proposes structures (191 atoms): 1,033 s on 8 vCPUs (AMD EPYC).", "a stretch of the search for the lowest path, which is many r²SCAN relaxations and elastic bands, in our DFT code (191 atoms): 100 s on one H100.", "r²SCAN single points at the full cutoff, on the fine mesh with a search for lower electronic states, and on the coarse mesh, in our DFT code, 5 runs (191 to 192 atoms): 31 to 49 s each on one H100.", "single points in PBEsol, RPBE, optB86b-vdW, in our DFT code, 2 runs (191 to 192 atoms): 10 to 31 s each on one H100.", "a search for single sites' forms with the learned potential PET-OMat-S 1.0, which only proposes structures, 2 runs (191 to 192 atoms): 193 to 612 s each on 4 vCPUs (AMD EPYC).", "r²SCAN relaxations of one site, in our DFT code, 2 runs (191 to 192 atoms): 74 to 98 s each on 8 vCPUs (AMD EPYC, AMD EPYC 9755)."]}